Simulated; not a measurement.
{"formula": "C6H4CuNO2", "space_group": "Fdd2", "property": "band gap", "method": {"name": "HSE06, without phonons or spin–orbit coupling, but for the values that name the coupling", "program": "dft", "known_error": "In our tests on 80 compounds of Cu or Ag, HSE06 missed the measured gap by 0.35 eV on average, and was usually too narrow."}, "notes": ["The remaining notes are on the crystal's structure and ground state.", "r²SCAN binds monovalent Cu in oxides too weakly against divalent Cu and the metal, by about 0.1 eV for each Cu atom in our test against measurement. So it makes Cu₂O unstable against CuO and Cu, though the real one is stable."], "caution": "The crystal's structure or ground state is in some doubt; see the notes after the results.", "values": {"band_gap_eV": 2.2, "gap_type": "direct", "valence_top_at": "Γ", "conduction_bottom_at": "Γ", "least_direct_gap_eV": 2.2, "band_gap_with_spin_orbit_eV": 2.19}, "structure": {"cell": {"a": 12.194, "b": 26.51, "c": 7.177}, "sites": [["N", "16b", 0.0821, 0.0677, 0], ["H", "16b", 0.0466, 0.111, 0.2319], ["H", "16b", 0.045, 0.1925, 0.0601], ["H", "16b", 0.1165, 0.0309, 0.7508], ["H", "16b", 0.1176, 0.1087, 0.5618], ["Cu", "16b", 0.1043, 0.009, 0.1356], ["C", "16b", 0.0622, 0.1124, 0.0836], ["C", "16b", 0.0621, 0.1575, 0.9872], ["C", "16b", 0.0838, 0.1571, 0.7964], ["C", "16b", 0.0863, 0.2052, 0.6872], ["C", "16b", 0.0999, 0.0672, 0.8147], ["C", "16b", 0.1018, 0.1108, 0.7099], ["O", "16b", 0.0508, 0.2448, 0.7581], ["O", "16b", 0.1237, 0.4508, 0.7728]], "relaxed_in": "r²SCAN+rVV10", "starting_structure": "a measured one from the Crystallography Open Database"}, "ground_state": {"method": "r²SCAN+rVV10", "program": "dft", "energy_above_hull_meV_per_atom": 247, "band_gap_eV": 1.11, "magnetic_order": "none"}, "notes_on_the_results": {"notes": ["The gap with spin–orbit coupling is HSE06's, less the 0.01 eV that the coupling takes from the gap in r²SCAN on this structure.", "The remaining notes are on the crystal's structure and ground state.", "Its volume ends 6% smaller than in the measured structure from which it began."]}, "run_times": {"this_property": ["HSE06 single point with band energies (56 atoms, 32 k-points, bands at 1 k-point): 49 s on 32 vCPUs (AMD EPYC).", "r²SCAN single point (56 atoms, 15 k-points): 17 s on 4 vCPUs (AMD EPYC).", "r²SCAN single point (56 atoms, 64 k-points): 19 s on 16 vCPUs (AMD EPYC).", "r²SCAN single point with band energies, 2 runs (56 atoms, 15 k-points): 10 s (bands at 4 k-points) and 24 s (bands at 27 k-points) on 16 vCPUs (AMD EPYC).", "r²SCAN+SOC single point with band energies (56 atoms, 15 k-points, with a search for the band edges over many further k-points): 2.3 min on 16 vCPUs (AMD EPYC).", "Together these used 78 vCPU-minutes.", "Of these, the runs added for a study of the band edges with spin–orbit coupling (methods run: r²SCAN, r²SCAN+SOC) used 52 vCPU-minutes.", "A calculation may also rest on runs that weren't added for it."]}}